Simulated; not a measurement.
{"formula": "AsTeS2", "space_group": "P1", "property": "surface energy and band edges", "of": {"face": "(0 0 1)", "terminations": ["half a plane of Te, with S at 1.98 Å and S at 3.01 Å beneath it as cut", "half a plane of Te, with Te at 0.28 Å, S at 2.29 Å and S at 3.33 Å beneath it as cut"]}, "method": {"name": "r²SCAN+rVV10 on a slab", "program": "dft"}, "notes": ["The cut leaves half of one plane on each side, and a face that ends in a whole plane can have very different values.", "The cut breaks 1.8 Te–S (2.40 Å) and 1.8 Te–Te (2.77 Å) bonds per nm², for the two new faces together.", "The slab's two sides differ, so its energy and stress are their means, and any pair of numbers is in the order of the terminations.", "The slab is bare and stoichiometric. A learned potential (PET-OMat) chose its cut and starting positions, from which r²SCAN+rVV10 relaxed it, with its middle held.", "The values leave out spin–orbit coupling.", "The remaining notes are on the crystal's structure and ground state.", "Without spin–orbit coupling, a narrow gap in r²SCAN+rVV10 of a compound of Sb, Te, Hg or Tl can be too wide as well as too narrow."], "caution": "Some of these results are doubtful; see the notes after them.", "values": {"mean_surface_energy_J_per_m2": null, "ionisation_energy_eV": null, "electron_affinity_eV": null}, "structure": {"cell": {"a": 4.69, "b": 5.939, "c": 8.719, "alpha": 89.66, "beta": 103.19, "gamma": 80.17}, "sites": [["As", "1a", 0, 0, 0], ["As", "1a", 0.5466, 0.5729, 0.9032], ["Te", "1a", 0.1505, 0.0388, 0.4336], ["Te", "1a", 0.3268, 0.5675, 0.4662], ["S", "1a", 0.1591, 0.5255, 0.7042], ["S", "1a", 0.2487, 0.6364, 0.0786], ["S", "1a", 0.58, 0.9339, 0.8266], ["S", "1a", 0.7599, 0.0536, 0.1997]], "relaxed_in": "r²SCAN+rVV10", "starting_structure": "a calculated one from the Alexandria database", "slab": {"atoms": 32, "thickness_A": 17.0, "surface_cell": {"a": 4.69, "b": 11.88, "gamma": 99.8}}}, "ground_state": {"method": "r²SCAN+rVV10", "program": "dft", "energy_above_hull_meV_per_atom": 63, "magnetic_order": "none"}, "notes_on_the_results": {"notes": ["More than 3.5 Å below the face, neighbouring atoms move 0.6 Å against each other as the slab relaxes, so it may no longer be a piece of this crystal. So its figures are unreliable, and none is given as a value.", "The remaining notes are on the crystal's structure and ground state.", "The crystal's relaxation moved far from the starting structure.", "Started from a learned potential's guess instead, DFT relaxes the crystal into another form, with space group P1 and 29.14 Å³ per atom, which is 13 meV per atom lower, and which the energy above the hull doesn't count."], "on_the_method": {"known_error": "None applies, since it gives no value."}}, "run_times": {"this_property": ["The learned potential PET-OMat, first guess at the structure, which DFT may not use (8 atoms): 16 s on 4 vCPUs (AMD EPYC).", "The learned potential PET-OMat, screening and relaxations of candidate slabs, 3 runs (at most 128 atoms): from 66 s (1 face) to 4.7 min (15 faces) on 16 vCPUs (AMD EPYC), summing to 7.1 min.", "r²SCAN+rVV10 single point, 25 runs: from 7 s (16 atoms, 3×3×3 k-mesh) to 4.0 min (80 atoms, 28 k-points, cell with vacuum) on 16 vCPUs (AMD EPYC), summing to 24 min.", "r²SCAN+rVV10 single point, 3 runs: from 13 s (8 atoms, 63 k-points) to 22 s (24 atoms, 6 k-points, cell with vacuum) on 4 vCPUs (AMD EPYC), summing to 52 s.", "r²SCAN+rVV10 relaxation in a fixed cell, 7 runs (cell with vacuum): from 24 s (32 atoms, 8 k-points, 4 steps) to 3.5 min (80 atoms, 6 k-points, 10 steps) on 16 vCPUs (AMD EPYC), summing to 10 min.", "r²SCAN+rVV10 single point with band energies, 3 runs (cell with vacuum): from 59 s (48 atoms, 9 k-points, bands at 20 k-points) to 4.0 min (80 atoms, 12 k-points, bands at 17 k-points) on 16 vCPUs (AMD EPYC), summing to 6.0 min.", "r²SCAN+rVV10 single point with band energies, 2 runs (8 atoms, bands at 1 k-point): 11 s (32 k-points) and 17 s (72 k-points) on 4 vCPUs (AMD EPYC).", "HSE06 single point with band energies (8 atoms, 72 k-points, bands at 4 k-points): 39 s on 16 vCPUs (AMD EPYC).", "HSE06 single point, 2 runs (cell with vacuum): 49 s (24 atoms, 6 k-points) and 2.5 min (48 atoms, 4 k-points) on 16 vCPUs.", "Together these used 14 vCPU-hours.", "These runs were for 5 cuts of its faces together."]}}